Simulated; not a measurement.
{"formula": "SrGa2Si2O8", "space_group": "C2/c", "property": "refractive index and optical absorption", "method": {"name": "r²SCAN by independent particles, moved to HSE06's gap, without excitons, local fields, phonons or spin–orbit coupling", "program": "dft", "known_error": "In our tests on 54 crystals with direct gaps over 1.2 eV, it missed the refractive index measured below the gap by 3% on average, while Abbe numbers were about a quarter too high, and absorption near the edge was often only half the measured."}, "notes": ["The remaining notes are on the crystal's structure and ground state.", "A real form can lie above another if it is made at high pressure or temperature. DFT can also misrank two forms, as r²SCAN puts rutile above anatase, and hcp Co above bcc.", "The gap in r²SCAN is typically 20 to 30% too narrow, by our tests."], "caution": "The crystal's structure or ground state is in some doubt; see the notes after the results.", "values": {"refractive_index_at_long_wavelengths": 1.6, "electronic_permittivity": 2.57, "refractive_index_at_589_nm": 1.62, "refractive_index_at_589_nm_by_polarisation": {"at 36° from a": 1.61, "along b": 1.62, "at 26° from c": 1.63}, "birefringence_at_long_wavelengths": 0.025, "birefringence_at_589_nm": 0.025, "abbe_number": 65, "onset_of_direct_absorption_at_1_per_μm_eV": 6.57, "onset_above_band_gap_eV": 0.71, "onset_of_direct_absorption_at_10_per_μm_eV": 7.2, "direct_absorption_at_589_nm_per_μm": 0, "efficiency_of_an_ideal_solar_cell_0.5_μm_thick_by_direct_absorption_percent": 0.0}, "structure": {"cell": {"a": 13.253, "b": 13.169, "c": 8.504, "beta": 99.93}, "sites": [["Sr", "8f", 0.1842, 0.2463, 0.1993], ["Ga", "8f", 0.0799, 0.3735, 0.5242], ["Ga", "8f", 0.1301, 0.0713, 0.8804], ["Si", "8f", 0.0792, 0.1396, 0.508], ["Si", "8f", 0.1444, 0.4215, 0.9021], ["O", "8f", 0.0439, 0.1339, 0.9973], ["O", "8f", 0.059, 0.3743, 0.9977], ["O", "8f", 0.1076, 0.2503, 0.4405], ["O", "8f", 0.1189, 0.0647, 0.3795], ["O", "8f", 0.1356, 0.4568, 0.392], ["O", "8f", 0.1414, 0.1267, 0.6884], ["O", "8f", 0.1474, 0.3712, 0.729], ["O", "8f", 0.2503, 0.3751, 0.0061]], "relaxed_in": "r²SCAN", "starting_structure": "a measured one from the Crystallography Open Database"}, "ground_state": {"method": "r²SCAN", "program": "dft", "energy_above_hull_meV_per_atom": 19, "magnetic_order": "none"}, "notes_on_the_results": {"notes": ["Every transition is moved up by 1.20 eV, which makes the least direct gap 5.90 eV, as in HSE06. The band gap in HSE06 is 5.86 eV, and without phonons nothing is absorbed between the two.", "The transition across r²SCAN's least direct gap, at Γ, is forbidden or nearly so: its Kane energy 2|p|²/m is under 0.01 eV. The first transition at that point whose mean Kane energy is 1 eV or more lies 0.75 eV higher.", "Direct absorption that is under 1 per μm, but can still matter in a thick piece, begins at the least direct gap of 5.90 eV.", "Some polarisation reaches 1 per μm at 6.52 eV, and at 6.76 eV all of them do, a spread of 0.24 eV. The first polarisation lies along b and the last at 29° from c, 90° apart.", "The onsets share the error of HSE06's gap. In our tests on crystals other than halides to which it gave 4 to 6 eV, HSE06 missed 14 measured band gaps by 0.4 eV on average, nearly always too narrow, and 28 edges of absorption by as much, either way.", "The remaining notes are on the crystal's structure and ground state.", "The crystal lies 19 meV per atom above another structure of this formula, one from the Materials Project in space group P2_1/c."]}, "run_times": {"this_property": ["HSE06 single point with band energies (52 atoms, 8 k-points, bands at 2 k-points): 39 s on 32 vCPUs (AMD EPYC).", "r²SCAN single point with independent-particle optics, 2 runs (52 atoms, 30 k-points): 31 s (1 k-point for the optics, 118 empty bands) and 15 min (176 empty bands) on 16 vCPUs (AMD EPYC).", "Together these used 4.5 vCPU-hours."]}}